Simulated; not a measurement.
{"formula": "Sr5Sn3", "space_group": "I4/mcm", "property": "plasma frequency and Fermi velocity", "method": {"name": "r²SCAN", "program": "The DFT code and BoltzTraP2 26.3.1", "known_error": "In our tests on 28 metals, its plasma frequencies missed the measured ones by 13% in the median and were mostly too high, most of all in the magnets Fe and FeSn, at 1.7 and 2.6 times the measured."}, "notes": ["BoltzTraP2 interpolated the bands from 288 irreducible k-points. The sums over the Fermi surface are at 300 K, without spin–orbit coupling. The plasma frequency is Drude's, unscreened. All electrons are taken to have one mean free path λ, which isn't calculated. Correlations that make electrons heavier are left out."], "caution": "Some of these results are doubtful; see the notes after them.", "values": {"plasma_frequency_eV": 0.56, "rms_fermi_velocity_1e5_m_per_s": 1.92, "resistivity_times_mean_free_path_1e-16_ohm_m2": 379, "lowest_plasma_frequency_eV": 0.51, "highest_plasma_frequency_eV": 0.58, "resistivity_times_mean_free_path_along_best_axis_1e-16_ohm_m2": 328, "resistivity_times_mean_free_path_along_worst_axis_1e-16_ohm_m2": 551}, "structure": {"cell": {"a": 8.608, "c": 16.438}, "sites": [["Sr", "4c", 0, 0, 0], ["Sr", "16l", 0.1787, 0.6787, 0.1401], ["Sn", "4a", 0, 0, 0.25], ["Sn", "8h", 0.3803, 0.8803, 0]], "relaxed_in": "r²SCAN", "starting_structure": "a measured one from the Crystallography Open Database"}, "ground_state": {"method": "r²SCAN", "program": "dft", "energy_above_hull_meV_per_atom": 4, "magnetic_order": "none"}, "notes_on_the_results": {"notes": ["The plasma frequency is 0.58 eV in the ab plane and 0.51 along c, with a root mean square of 0.56.", "The resistivity times λ is 328 × 10⁻¹⁶ Ω m² in the ab plane and 551 along c, with a harmonic mean of 379.", "In this method it has few carriers, whose number rests on a slight overlap of the bands, so these figures are only rough.", "The remaining notes are on the crystal's structure and ground state.", "The ground state's bands, in r²SCAN, touch or overlap only slightly, and that functional can close a real gap.", "Spin–orbit coupling takes the ground state's density of states at the Fermi level from 0.17 to 0.12 per eV per atom."]}, "run_times": {"this_property": ["r²SCAN single point with band energies, 7 runs (16 atoms, 75 k-points): from 11 s (bands at 20 k-points) to 43 s (bands at 288 k-points) on 16 vCPUs (AMD EPYC), summing to 3.1 min.", "BoltzTraP2, band interpolation and Boltzmann transport, 4 runs (16 atoms, 7 bands): from 2 s (20 irreducible k-points) to 3 s (288 irreducible k-points) on 4 vCPUs (AMD EPYC), summing to 10 s.", "Together these used 50 vCPU-minutes."]}}